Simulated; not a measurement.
{"formula": "Mn2Ni9Ge", "space_group": "P4/mmm", "property": "magnetic moments under pressure", "method": {"name": "r²SCAN, from cells of slightly less and more volume with the shape and atoms relaxed, at 0 K", "program": "dft", "known_error": "In our tests of r²SCAN on three strongly magnetic metals, the net moment's fall with pressure was within 12% of the measured one in two of them, but three times too small in YFe₂, and in 29 crystals whose d ln m/d ln V was 1 or more, another meta-GGA found no magnetic order in half, and typically differed by a factor of two in the rest."}, "notes": ["The remaining notes are on the crystal's structure and ground state.", "r²SCAN can give a metal moments that are too large, or that the real one lacks, and can choose the wrong order."], "structure": {"cell": {"a": 3.553, "c": 10.592}, "sites": [["Mn", "2g", 0, 0, 0.3336], ["Ni", "1c", 0.5, 0.5, 0], ["Ni", "2e", 0, 0.5, 0.5], ["Ni", "2h", 0.5, 0.5, 0.3313], ["Ni", "4i", 0, 0.5, 0.1649], ["Ge", "1a", 0, 0, 0]], "relaxed_in": "r²SCAN", "starting_structure": "a calculated one from the Alexandria database"}, "values": {"log_moment_slope_with_log_volume": 0.61, "hydrostatic_bulk_modulus_GPa": 194}, "ground_state": {"method": "r²SCAN", "program": "dft", "energy_above_hull_meV_per_atom": 6, "magnetic_order": "ferromagnetic"}, "notes_on_the_results": {"notes": ["With 2% less and more volume (steps of 0.02 in ln V), and the shape and atoms relaxed, in the same magnetic order, the pressure changes by +4.08 and −3.70 GPa, which is a bulk modulus of 194 GPa. Each 1% of volume changes a by 0.33% and c by 0.35%.", "The integral of the spin density's size, which is 1.18 μB per atom, changes by −1.23% when squeezed and by +1.21% when stretched, so d ln m/d ln V is 0.61. The net moment changes by −0.118 and +0.116 μB per formula unit."]}, "run_times": {"this_property": ["r²SCAN relaxation in a fixed cell, 7 runs (12 atoms, 726 k-points, spin-polarised): from 15 s (1 step) to 30 s (3 steps) on 16 vCPUs, summing to 2.4 min."]}}